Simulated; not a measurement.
{"conductor": "Co (hcp)", "space_group": "P6_3/mmc (194)", "shape": "a free-standing (0001) film", "atoms_in_the_bare_cut's_repeat": "Co6", "nominal_thickness_nm_at_PBEsol's_lattice": 1.19, "series": ["The (0001) films of Co (hcp)", "Conductors' bare films of about 1.15 nm in thickness"], "about": "The ballistic conductance counts the channels that are open along the current, with the atoms at rest. It's the most that this perfect periodic structure could pass, with ideal contacts, and isn't a resistivity: a real line conducts far less once it's longer than a mean free path, and roughness can scatter its surface's states most.", "method": "Plane-wave PAW DFT in VASP, in PBEsol, r²SCAN and RPBE, at 450 eV, with the datasets Co, about 15 Å of vacuum and no dipole correction. The structure is PBEsol's, and in r²SCAN and RPBE it's scaled evenly to that method's own bulk volume, without being relaxed again. The self-consistent run, which gives the work function, has a Gaussian smearing of 0.06 eV, and k-points that span 60 Å or more. In its fixed potential we took the bands and their slopes at 932 k-points in PBEsol, on a mesh that is 2 times as fine near the Fermi level. Our own script then continued each level linearly across its cell of that mesh, found the chemical potential at 300 K, and averaged the number of open channels over the electrons' energies. The bulk's values are calculated likewise, along the same direction. The nominal thickness is that of a layer that holds the conductor's atoms at the bulk's mean volume for an atom. The excess energy is at 0 K, over as much of the bulk crystal as its atoms make. 1 fΩ m² is 10⁻¹⁵ Ω m², and one quantum is 77.5 µS.", "structure_found_by": "It's a flat cut through the crystal. It keeps PBEsol's bulk lattice along its plane, in the shortest repeat. PBEsol relaxed all its atoms, both as cut and from a shaken start with no symmetry. The shaken one ended no lower, to within 4 meV, so PBEsol then relaxed the other. Longer repeats and other packings weren't searched, so it needn't be the lowest form, and a real film might reconstruct or break up. PBEsol's relaxation has 0.1 eV of smearing, and k-points that span 40 Å or more. With those it also tried a start with parallel moments and one with mixed signs. As in the bulk, it was relaxed with moments, and the lowest state was kept. The other methods start from its moments. Each method's final run also started from larger moments, whose state is taken, with no further relaxation, if it's over 3 meV lower. Another magnetic order may be lower still.", "tests": "Our sums gave free electrons' exact conductance within 1% in one, two and three dimensions, but they can miscount at a node or a small gap, usually upwards, unless the mesh there is very fine. Several metals' bulk conductances are within about 1% of those that a second code, our DFT code, gave by another method, and CoSi's and CuAl2's within 3%. A finer mesh moved most tested bulks' by at most about 1%. In seven films, of Cu, Ru, Mo, NiAl, MoP, CoSi and NbAs, a cutoff of 600 eV, 5 Å more vacuum, denser k-points or a finer mesh for the bands moved r²SCAN's conductance by at most 1.1%, its excess energy by 0.4% and its work function by 0.03 eV (0.7%). ", "lab_check": "The conductance hasn't been checked against measurements. The work functions missed our check, on 24 clean faces of ten elements, in films of 1.5 nm or more, against Derry, Kern and Worth's recommended values (as arXiv:1902.07811 quotes them). On average r²SCAN's were 0.28 eV (5.9%) off, PBEsol's 0.20 eV (4.2%) and RPBE's 0.41 eV (8.7%), mostly too low, where our mark was 5%. Their changes between faces were 38 to 43% off, against a mark of 35%, though about 89% had the right sign.", "doubts": ["Some of these results are doubtful; see the notes after them."], "results": {"PBEsol": {"ballistic_conductance_along": {"[11-20]": {"in_quanta_of_2e2_over_h_per_nm_of_width": 18.6, "per_area_of_the_cross_section_per_fOhm_m2": 1.21, "the_bulk's_per_fOhm_m2": 1.12, "over_the_bulk's": 1.08, "quanta_with_the_chemical_potential_shifted_by_eV": {"-0.2": 16.2, "-0.1": 17.0, "+0.1": 19.8, "+0.2": 20.6}, "percent_in_the_up_spin": 43, "conductivity_over_the_bulk's_if_all_states_had_one_lifetime": 1.17}, "[1-100]": {"in_quanta_of_2e2_over_h_per_nm_of_width": 18.1, "per_area_of_the_cross_section_per_fOhm_m2": 1.18, "the_bulk's_per_fOhm_m2": 1.09, "over_the_bulk's": 1.09, "quanta_with_the_chemical_potential_shifted_by_eV": {"-0.2": 15.8, "-0.1": 16.6, "+0.1": 19.3, "+0.2": 20.0}, "percent_in_the_up_spin": 41, "conductivity_over_the_bulk's_if_all_states_had_one_lifetime": 1.17}}, "density_of_states_at_the_chemical_potential_per_eV_and_atom_of_the_conductor": 0.904, "the_bulk's_density_of_states": 0.832, "work_function_eV": 5.13, "excess_energy_eV_per_atom": 0.274, "excess_energy_per_nominal_surface_J_m2": 2.52, "moments_in_the_atoms'_spheres_muB": {"least": 1.57, "most": 1.7, "sum": 9.74}}, "r²SCAN": {"lengths_scaled_by": 1.0093, "ballistic_conductance_along": {"[11-20]": {"in_quanta_of_2e2_over_h_per_nm_of_width": 15.6, "per_area_of_the_cross_section_per_fOhm_m2": 1.01, "the_bulk's_per_fOhm_m2": 1.06, "over_the_bulk's": 0.949, "quanta_with_the_chemical_potential_shifted_by_eV": {"-0.2": 15.5, "-0.1": 15.2, "+0.1": 17.0, "+0.2": 18.3}, "percent_in_the_up_spin": 57, "conductivity_over_the_bulk's_if_all_states_had_one_lifetime": 1.12}, "[1-100]": {"in_quanta_of_2e2_over_h_per_nm_of_width": 14.9, "per_area_of_the_cross_section_per_fOhm_m2": 0.964, "the_bulk's_per_fOhm_m2": 1.03, "over_the_bulk's": 0.937, "quanta_with_the_chemical_potential_shifted_by_eV": {"-0.2": 14.9, "-0.1": 14.5, "+0.1": 16.4, "+0.2": 17.6}, "percent_in_the_up_spin": 55, "conductivity_over_the_bulk's_if_all_states_had_one_lifetime": 1.12}}, "density_of_states_at_the_chemical_potential_per_eV_and_atom_of_the_conductor": 0.437, "the_bulk's_density_of_states": 0.786, "work_function_eV": 4.96, "excess_energy_eV_per_atom": 0.239, "excess_energy_per_nominal_surface_J_m2": 2.17, "moments_in_the_atoms'_spheres_muB": {"least": 1.81, "most": 1.88, "sum": 11.02}}, "RPBE": {"lengths_scaled_by": 1.0247, "ballistic_conductance_along": {"[11-20]": {"in_quanta_of_2e2_over_h_per_nm_of_width": 17.4, "per_area_of_the_cross_section_per_fOhm_m2": 1.11, "the_bulk's_per_fOhm_m2": 1.07, "over_the_bulk's": 1.04, "quanta_with_the_chemical_potential_shifted_by_eV": {"-0.2": 16.4, "-0.1": 16.1, "+0.1": 19.2, "+0.2": 19.8}, "percent_in_the_up_spin": 47, "conductivity_over_the_bulk's_if_all_states_had_one_lifetime": 1.16}, "[1-100]": {"in_quanta_of_2e2_over_h_per_nm_of_width": 16.9, "per_area_of_the_cross_section_per_fOhm_m2": 1.07, "the_bulk's_per_fOhm_m2": 1.04, "over_the_bulk's": 1.04, "quanta_with_the_chemical_potential_shifted_by_eV": {"-0.2": 16.0, "-0.1": 15.6, "+0.1": 18.6, "+0.2": 19.2}, "percent_in_the_up_spin": 45, "conductivity_over_the_bulk's_if_all_states_had_one_lifetime": 1.16}}, "density_of_states_at_the_chemical_potential_per_eV_and_atom_of_the_conductor": 0.894, "the_bulk's_density_of_states": 0.903, "work_function_eV": 4.74, "excess_energy_eV_per_atom": 0.212, "excess_energy_per_nominal_surface_J_m2": 1.86, "moments_in_the_atoms'_spheres_muB": {"least": 1.68, "most": 1.77, "sum": 10.3}}}, "agreement_on_the_conductance_per_area": {"[11-20]": {"range_across_methods_as_percent_of_their_mean": 18, "it_is": "above the bulk's in some methods, and below it in others"}, "[1-100]": {"range_across_methods_as_percent_of_their_mean": 20, "it_is": "above the bulk's in some methods, and below it in others"}}, "inside_the_film": {"about": "In PBEsol. The shares of the conductance along [11-20] weigh each state by its projections on the atoms' spheres, which favour d orbitals.", "layers": 6, "spacings_of_the_top_layers_in_the_bulk_and_here_A": [[1.981, 1.925], [1.981, 2.021], [1.981, 1.957]], "percent_of_the_conductance_by_layer_from_the_top": [["Co", 18.6], ["Co", 14.3], ["Co", 17.1], ["Co", 17.1], ["Co", 14.3], ["Co", 18.6]]}, "structure_in_PBEsol": {"repeat_A": [[2.454, 0.0, 0.0], [1.227, 2.1252, 0.0]], "currents'_directions": {"[11-20]": [1.0, 0.0, 0.0], "[1-100]": [0.0, -1.0, 0.0]}, "atoms_A": [["Co", 2.454, 1.417, 7.526], ["Co", 1.227, 0.708, 9.451], ["Co", 2.454, 1.417, 11.471], ["Co", 1.227, 0.708, 13.429], ["Co", 2.454, 1.417, 15.449], ["Co", 1.227, 0.708, 17.374]], "their_moments_muB": [1.69, 1.61, 1.57, 1.57, 1.61, 1.69]}, "notes_on_the_results": {"doubts": ["A start with moments didn't settle or gave no result, so a lower magnetic state may be missed."]}, "run_times": ["PBEsol relaxation of a bulk crystal, in VASP, 2 runs (2 atoms): 19 to 57 s each on 16 vCPUs (AMD EPYC).", "PBEsol bands of a bulk crystal, in VASP (2 atoms): 169 s on 16 vCPUs (AMD EPYC).", "r²SCAN relaxation of a bulk crystal, in VASP, 2 runs (2 atoms): 47 to 175 s each on 16 vCPUs (AMD EPYC).", "r²SCAN bands of a bulk crystal, in VASP (2 atoms): 511 s on 16 vCPUs (AMD EPYC).", "RPBE relaxation of a bulk crystal, in VASP, 2 runs (2 atoms): 31 to 58 s each on 16 vCPUs (AMD EPYC).", "RPBE bands of a bulk crystal, in VASP (2 atoms): 154 s on 16 vCPUs (AMD EPYC).", "PBEsol relaxation of a film, in VASP, 3 runs (6 atoms): 86 to 631 s each on 16 vCPUs (AMD EPYC, Intel Xeon).", "PBEsol single point of a film, in VASP, 4 runs (6 atoms): 64 to 1,733 s each on 16 vCPUs (AMD EPYC).", "PBEsol bands of a film, in VASP (6 atoms): 1,268 s on 16 vCPUs (AMD EPYC).", "PBEsol single point of a bulk crystal, in VASP (2 atoms): 36 s on 16 vCPUs (AMD EPYC).", "r²SCAN bands of a film, in VASP (6 atoms): 4,501 s on 16 vCPUs (AMD EPYC).", "r²SCAN single point of a film, in VASP (6 atoms): 718 s on 16 vCPUs (Intel Xeon).", "r²SCAN single point of a bulk crystal, in VASP (2 atoms): 75 s on 16 vCPUs (AMD EPYC).", "RPBE bands of a film, in VASP (6 atoms): 827 s on 16 vCPUs (Intel Xeon).", "RPBE single point of a film, in VASP (6 atoms): 218 s on 16 vCPUs (AMD EPYC).", "RPBE single point of a bulk crystal, in VASP (2 atoms): 36 s on 16 vCPUs (AMD EPYC)."]}